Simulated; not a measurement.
{"formula": "C10H12Cl4MnN2", "space_group": "P-1", "property": "Bader charges", "method": {"name": "r²SCAN+rVV10, with Bader's analysis of the density", "program": "our DFT code", "known_error": "In our tests on over 100 crystals, our DFT code's and VASP's mean charges of an element differed by 0.01 e in the median, and by about 0.3 e at most, in perchlorates, where our DFT code's match a calculation with all the electrons."}, "notes": ["Sites are numbered by element in the order of the structure's list, and are given only where an element's atoms differ by 0.05 e or more.", "A Bader charge is not an oxidation state: in a salt it's usually smaller, and in an alloy it also counts how the atoms share the space.", "Our own script averages the atoms' charges, and gives any maximum of the density on a bond between two like atoms of a non-metal or metalloid to those atoms.", "The remaining notes are on the crystal's structure and ground state.", "Without a U, the gap in r²SCAN+rVV10 of a compound with moments on an open d shell can be several times too narrow.", "r²SCAN+rVV10 can choose the wrong magnetic order, or give one to a crystal that really has none."], "caution": "The crystal's structure or ground state is in some doubt; see the notes after the results.", "values": {"mean_charges_e": {"N": -1.35, "H": 0.2, "Mn": 1.35, "C": 0.2, "Cl": -0.75}, "charges_of_unlike_sites_e": {"H1": 0.16, "H2": 0.12, "H3": 0.15, "H4": 0.12, "H5": 0.13, "H6": 0.12, "H7": 0.11, "H8": 0.13, "H9": 0.5, "H10": 0.51, "H11": 0.15, "H12": 0.15, "C1": -0.02, "C2": -0.03, "C3": 0.03, "C4": 0.46, "C5": 0.02, "C6": 0.48, "C7": 0.02, "C8": 0.03, "C9": 0.49, "C10": 0.5}, "mean_basin_volumes_Å3": {"N": 13.3, "H": 5.4, "Mn": 13.7, "C": 10.9, "Cl": 34.4}}, "structure": {"cell": {"a": 7.549, "b": 7.941, "c": 12.203, "alpha": 89.22, "beta": 83.46, "gamma": 80.4}, "sites": [["N", "2i", 0.2055, 0.3346, 0.4153], ["N", "2i", 0.2482, 0.7384, 0.9248], ["H", "2i", 0.0254, 0.5807, 0.6593], ["H", "2i", 0.072, 0.8956, 0.3716], ["H", "2i", 0.0935, 0.5484, 0.9216], ["H", "2i", 0.1247, 0.9488, 0.1861], ["H", "2i", 0.1626, 0.2524, 0.1504], ["H", "2i", 0.1627, 0.1456, 0.8504], ["H", "2i", 0.2175, 0.7308, 0.5216], ["H", "2i", 0.263, 0.0935, 0.6368], ["H", "2i", 0.2818, 0.3965, 0.3581], ["H", "2i", 0.3483, 0.6551, 0.9567], ["H", "2i", 0.4036, 0.929, 0.9236], ["H", "2i", 0.4327, 0.2504, 0.4924], ["Mn", "2i", 0.4459, 0.6752, 0.2204], ["C", "2i", 0.0088, 0.1696, 0.5682], ["C", "2i", 0.0174, 0.0385, 0.1555], ["C", "2i", 0.04, 0.2069, 0.1358], ["C", "2i", 0.0279, 0.3436, 0.4076], ["C", "2i", 0.0743, 0.7393, 0.5157], ["C", "2i", 0.0971, 0.6818, 0.9048], ["C", "2i", 0.1421, 0.015, 0.8644], ["C", "2i", 0.1926, 0.1629, 0.5733], ["C", "2i", 0.2756, 0.8991, 0.9052], ["C", "2i", 0.2898, 0.2477, 0.4947], ["Cl", "2i", 0.1614, 0.602, 0.2001], ["Cl", "2i", 0.391, 0.3196, 0.9552], ["Cl", "2i", 0.4069, 0.9463, 0.3014], ["Cl", "2i", 0.4151, 0.5424, 0.6708]], "relaxed_in": "r²SCAN+rVV10", "starting_structure": "a measured one from the Crystallography Open Database"}, "ground_state": {"method": "r²SCAN+rVV10", "program": "our DFT code", "energy_above_hull_meV_per_atom": 176, "magnetic_order": "ferromagnetic", "kind_of_order_is_decided_in_this_method": false}, "notes_on_the_results": {"notes": ["The remaining notes are on the crystal's structure and ground state.", "Its volume ends 5% smaller than in the measured structure from which it began. The calculation leaves out thermal and zero-point expansion.", "The magnetic order is undecided, since the lowest states are too close to rank with confidence."]}, "run_times": {"this_property": ["Our DFT code, r²SCAN+rVV10 single point with Bader charges (58 atoms, 60 k-points, spin-polarised): 2.4 min on 16 vCPUs (Intel Xeon)."]}}